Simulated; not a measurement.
{"formula": "NaLiMnCl6", "space_group": "P312", "property": "relaxed structure and formation energy", "method": {"name": "r²SCAN+U (U = 1.7 eV on Mn)", "program": "dft", "known_error": "On oxides and halides with a U in our tests, it missed measured formation enthalpies by 0.03 eV per atom and volumes by 1% on average. Its competing phases and elements may have used any of our builds. Put on one zero, their energies agreed within 0.13 meV per atom in nine of ten, but about one magnetic run in fifty ended in another state."}, "notes": ["A learned potential took the relaxation's first steps, and DFT finished it. No distortion of lower symmetry was looked for, except any that an order of spins or orbitals brings, so the crystal may be unstable against one.", "The hull is built from a list of measured and predicted phases of these elements, in the same method. Most of those were relaxed by a learned potential and then loosely by DFT, which in a few left the potential's cell as it was.", "The energies of the metals with a U, and of O₂, F₂ and Cl₂, each have a shift that is fitted to measured formation enthalpies.", "The formation energy is relative to bcc Na, bcc Li, Mn's fitted energy and Cl₂'s fitted energy.", "Our list of phases has no other structure of this formula, so none was compared.", "In our tests on five chlorides and bromides, the gap in r²SCAN with a U was up to 1.5 eV too narrow.", "r²SCAN+U can choose the wrong magnetic order, or give one to a crystal that really has none."], "caution": "Some of these results are doubtful; see the notes after them.", "structure": {"cell": {"a": 6.243, "c": 6.056}, "sites": [["Na", "1a", 0, 0, 0], ["Li", "1d", "1/3", "2/3", 0.5], ["Mn", "1f", "2/3", "1/3", 0.5], ["Cl", "6l", 0.3748, 0.0255, 0.7196]], "relaxed_in": "r²SCAN+U (U = 1.7 eV on Mn)", "before_relaxation": {"source": "a calculated one from the Alexandria database", "space_group": "P312", "cell": {"a": 6.313, "c": 6.13}, "sites": [["Na", "1a", 0, 0, 0], ["Li", "1d", "1/3", "2/3", 0.5], ["Mn", "1f", "2/3", "1/3", 0.5], ["Cl", "6l", 0.3793, 0.0289, 0.7163]]}}, "values": {"formation_energy_eV_per_atom": -1.457, "energy_above_hull_meV_per_atom": 27, "band_gap_eV": 1.19, "gap_is_direct": false, "least_direct_gap_eV": 1.32, "density_g_per_cm3": 2.42, "volume_Å3_per_atom": 22.71, "magnetic_order": "ferromagnetic", "kind_of_order_is_decided_in_this_method": false, "net_moment_μB_per_formula_unit": 3.0, "dimensions_of_bonding": 3, "is_polar": false, "nearest_neighbours_Å": {"Mn–Cl": 2.3, "Li–Cl": 2.5, "Na–Cl": 2.83}, "neighbours": {"Na": "6 Cl at 2.83 Å [NaCl₆ octahedron, angles 88 to 96°]", "Li": "6 Cl at 2.50 Å [LiCl₆ octahedron, angles 78 to 94°]", "Mn": "6 Cl at 2.30 Å [MnCl₆ octahedron, angles 87 to 93°]", "Cl": "1 Mn at 2.30 Å, 1 Li at 2.50 Å and 1 Na at 2.83 Å"}, "shortest_distances_of_other_pairs_Å": {"Li–Mn": 3.6}, "lowest_mixture_of_other_formulas": [{"formula": "LiMnCl4", "space_group": "P-1", "share_of_atoms": 0.667, "formation_energy_eV_per_atom": -1.53, "structure_is_from": "Alexandria"}, {"formula": "NaCl", "space_group": "Fm-3m", "share_of_atoms": 0.222, "formation_energy_eV_per_atom": -2.086, "structure_is_from": "the Materials Project"}, {"formula": "Cl2", "share_of_atoms": 0.111}], "energy_above_that_mixture_meV_per_atom": 27}, "notes_on_the_results": {"notes": ["Through its 6 Cl, Na shares corners with 6 Li and 6 Mn. Through its 6 Cl, Li shares edges with 3 Mn, and corners with 6 Na. Through its 6 Cl, Mn shares edges with 3 Li, and corners with 6 Na.", "The magnetic order is undecided, since the lowest states are too close to rank with confidence.", "The gap depends on the order: in r²SCAN+U and on the same k-points, another state, with opposed spins and no net moment, has a gap that is 0.14 eV wider.", "Occupations of the d shells' natural orbitals, out of 1 for each spin, with U = 1.7 eV on Mn: Mn, majority 1.00 × 3, 0.64 × 2 and minority 0.31 × 2, 0.09 × 3.", "The band gap is indirect, from M to a point near k = (0.65, −0.33, 0.35). Both edges of the gap belong to the majority spin. The least direct gap within one spin lies at M. Here k is in the reciprocal axes of the conventional cell."]}, "run_times": {"relaxation_and_ground_state": ["The learned potential PET-OMat, first guess at the structure, which DFT may not use (9 atoms): 10 s on 4 vCPUs (AMD EPYC).", "r²SCAN+U single point, 7 runs (spin-polarised): from 13 s (9 atoms, 4×4×4 k-mesh, light settings) to 36 s (9 atoms, 288 k-points) on 4 vCPUs (Intel Xeon), summing to 2.6 min.", "r²SCAN+U single point, 3 runs (spin-polarised): from 16 s (18 atoms, 144 k-points) to 45 s (36 atoms, 72 k-points) on 16 vCPUs, summing to 81 s.", "r²SCAN+U relaxation (9 atoms, 4×4×4 k-mesh, spin-polarised, 5 steps): 17 s on 4 vCPUs (AMD EPYC).", "r²SCAN+U single point with band energies, 3 runs (9 atoms, 288 k-points, spin-polarised): from 9 s (bands at 21 k-points) to 25 s (bands at 63 k-points) on 16 vCPUs, summing to 58 s.", "Together these used 49 vCPU-minutes."]}}